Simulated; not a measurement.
{"formula": "Ba2AuScO6", "space_group": "R-3m", "property": "relaxed structure and formation energy", "method": {"name": "r²SCAN", "program": "our DFT code", "known_error": "On oxides and halides in our tests, it missed measured formation enthalpies by 0.07 eV per atom and volumes by 1% on average. Its competing phases and elements may have used any of our builds. Put on one zero, their energies agreed within 0.13 meV per atom in nine of ten, but about one magnetic run in fifty ended in another state."}, "notes": ["A learned potential took the relaxation's first steps, and DFT finished it. No distortion of lower symmetry was looked for, except any that an order of spins or orbitals brings, so the crystal may be unstable against one.", "The values with spin–orbit coupling rest on a further run, with no atom moved. All the others leave it out. In our tests on six compounds, our DFT code and VASP differed by 0.01 eV per atom on average in the coupling's effect on the formation energy.", "The hull is built from a list of measured and predicted phases of these elements, in the same method. Most of those were relaxed by a learned potential and then loosely by DFT, which in a few left the potential's cell as it was.", "In our tests the cohesive energies of 22 transition metals missed by 0.4 eV per atom on average, and a compound carries its elements' errors in proportion.", "A label such as Ba1 counts that element's sites, in the structure's order.", "The formation energy is relative to bcc Ba, fcc Au, hcp Sc (ferromagnetic in r²SCAN, unlike the real metal; the moments lower that metal by about 40 meV per Sc atom) and O₂ molecules.", "Our list of phases has no other structure of this formula, so none was compared.", "In our tests on compounds of Rh, Ir, Pd, Pt or Au with oxygen or a halogen, the gap in r²SCAN was typically 30 to 50% narrower than HSE06's, which may itself be too wide."], "structure": {"cell": {"a": 5.856, "c": 29.203}, "sites": [["Ba", "6c", 0, 0, 0.1302], ["Ba", "6c", 0, 0, 0.2852], ["Au", "3a", 0, 0, 0], ["Au", "3b", 0, 0, 0.5], ["Sc", "6c", 0, 0, 0.4065], ["O", "18h", 0.1554, 0.8446, 0.4573], ["O", "18h", 0.161, 0.839, 0.0388]], "relaxed_in": "r²SCAN", "before_relaxation": {"source": "a calculated one from the Alexandria database", "space_group": "R-3m", "cell": {"a": 5.93, "c": 29.663}, "sites": [["Ba", "6c", 0, 0, 0.13], ["Ba", "6c", 0, 0, 0.2863], ["Au", "3a", 0, 0, 0], ["Au", "3b", 0, 0, 0.5], ["Sc", "6c", 0, 0, 0.4068], ["O", "18h", 0.1556, 0.8444, 0.457], ["O", "18h", 0.1621, 0.8379, 0.039]]}}, "values": {"formation_energy_eV_per_atom": -2.293, "energy_above_hull_meV_per_atom": 21, "cohesive_energy_eV_per_atom": 5.15, "band_gap_eV": 2.43, "gap_is_direct": false, "least_direct_gap_eV": 2.45, "density_g_per_cm3": 7.04, "volume_Å3_per_atom": 14.45, "magnetic_order": "none", "formation_energy_with_spin_orbit_eV_per_atom": -2.315, "band_gap_with_spin_orbit_eV": 2.42, "least_direct_gap_with_spin_orbit_eV": 2.44, "dimensions_of_bonding": 3, "is_polar": false, "nearest_neighbours_Å": {"Au–O": 1.99, "Sc–O": 2.02, "Ba–O": 2.86}, "neighbours": {"Ba1": "12 O (3 at 2.93, 6 at 2.94 and 3 at 3.13 Å) [BaO₁₂ anticuboctahedron]", "Ba2": "12 O (3 at 2.86, 6 at 2.94 and 3 at 3.08 Å) [BaO₁₂ cuboctahedron]", "Au1 and Au2": "6 O at 1.99 to 2.01 Å [AuO₆ octahedron, angles 86 to 94°]", "Sc": "6 O (3 at 2.02 and 3 at 2.16 Å) [ScO₆ octahedron, angles 78 to 97°]", "O1 and O2": "1 Au at 1.99 to 2.01 Å, 1 Sc at 2.02 to 2.16 Å (Au–O–Sc 82 to 175°) and 4 Ba at 2.86 to 3.13 Å"}, "shortest_distances_of_other_pairs_Å": {"Au–Sc": 2.73, "Ba–Sc": 3.46, "Ba–Au": 3.54, "Ba–Ba": 4.0}, "lowest_mixture_of_other_formulas": [{"formula": "BaAu2O4", "space_group": "I4_1/a", "share_of_atoms": 0.35, "formation_energy_eV_per_atom": -1.218, "structure_is_from": "the Materials Project"}, {"formula": "BaSc2O4", "space_group": "C2/c", "share_of_atoms": 0.35, "formation_energy_eV_per_atom": -3.602, "structure_is_from": "the Materials Project"}, {"formula": "BaO2", "space_group": "I4/mmm", "share_of_atoms": 0.3, "formation_energy_eV_per_atom": -2.087, "structure_is_from": "the Materials Project"}], "energy_above_that_mixture_meV_per_atom": 21}, "notes_on_the_results": {"notes": ["Through its 12 O, Ba1 shares faces with 7 Ba, 4 Au and 3 Sc, and corners with 9 Ba and 3 Sc. Through its 12 O, Ba2 shares faces with 7 Ba, 3 Au and 4 Sc, and corners with 9 Ba and 3 Au. Through its 6 O, Au1 shares faces with 8 Ba, and corners with 6 Sc. Through its 6 O, Au2 shares faces with 6 Ba and 2 Sc, and corners with 6 Ba. Through its 6 O, Sc shares faces with 7 Ba and 1 Au, and corners with 3 Ba and 3 Au.", "No moments survive from a start with parallel spins.", "The band gap is indirect, from the zone-boundary point k = (0, 0.5, 1) to the zone-boundary point k = (0.5, 0, 0.5). The least direct gap lies at the zone-boundary point k = (0, 0.5, 1). Here k is in the reciprocal axes of the conventional cell."]}, "run_times": {"relaxation_and_ground_state": ["The learned potential PET-MAD, first guess at the structure, which DFT may not use (20 atoms): 14 s on 4 vCPUs (AMD EPYC).", "Our DFT code, r²SCAN single point, 3 runs (20 atoms): from 9 s (25 k-points) to 21 s (196 k-points) on 4 vCPUs (AMD EPYC), summing to 46 s.", "Our DFT code, r²SCAN relaxation (20 atoms, 32 k-points, 6 steps): 19 s on 4 vCPUs (AMD EPYC).", "Our DFT code, r²SCAN single point with band energies, 2 runs (20 atoms, 32 k-points): 8 s (bands at 36 k-points) and 9 s (bands at 41 k-points) on 16 vCPUs (AMD EPYC).", "Our DFT code, r²SCAN+SOC single point with band energies (20 atoms, 25 k-points, bands at 8 k-points): 12 s on 16 vCPUs (AMD EPYC).", "Together these used 13 vCPU-minutes."]}}